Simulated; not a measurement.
{"formula": "Sr2PuHfN4", "space_group": "P2/m", "property": "orbital make-up of the electronic states", "method": {"name": "r²SCAN, with Löwdin's projections of the states", "program": "our DFT code", "known_error": "In our tests on 61 crystals, our DFT code and VASP agreed within 0.05 eV on a centre and 1 point on a share nine times in ten, but another choice of orbitals often changes a share by 10 to 60% of itself, and typically moves a centre by 0.1 eV, or by 0.3 for an early metal's d and 0.7 for a metal's p."}, "notes": ["Our DFT code projects the states on free atoms' orbitals, made orthogonal by Löwdin's method, and our own script averages over energy, so counts and shares are approximate.", "A shell's centre is the mean energy of the middle 80% of its filled states, over all its element's atoms, and its marks are the means around their 10% and 90% points. Its count includes its share of the bonds, so a formally empty shell has one too.", "What a shell has below the lowest energy that is counted, as in the 2s bands of N, O and F, is left out, so its count can be short.", "Energies are from the Fermi level, and states are counted down to −12 eV. A shell may have gaps between its marks, so its centre is a mean and needn't be a level. Weight in a distant band can pull a mark far out, and the centre too.", "In reality the 5f states of Pu are much changed by spin–orbit coupling and by correlation, which are left out, so their figures are only a rough guide.", "Densities of states are of both spins, and are converged to about 5%, except beside narrow peaks and in dips. Those at the Fermi level are averaged over about 0.1 eV, so beside a steep edge they take in its tail.", "The rest of the states lies in shells that aren't named, such as most elements' outer s, or in no orbital, as between the atoms. Most metals' empty p shells aren't projected on, so their neighbours' counts and shares take in part of that weight.", "The empty d shell of Sr is projected on for the shares, and not for the counts.", "The d shells of Sr and Pu are wide enough to take in part of the neighbours' states, so their weight in the filled states and at the Fermi level can be too high.", "These states are calculated without spin–orbit coupling, which would split Hf 5d.", "The remaining notes are on the crystal's structure and ground state.", "A partly filled 5f shell has several states in r²SCAN, and a calculation can end in one that is up to 0.1 eV per atom above the lowest, with another gap and another ranking of the magnetic orders. In our tests, r²SCAN's volumes for metals with moments on plutonium ran from 6% too small to 10% too large.", "The ground state's moments on plutonium are the spins alone, without the orbital moments that spin–orbit coupling brings. The real moments on plutonium, and their order, may be quite different, and in many such metals they vanish.", "DFT can miss strong correlation in the 5f bands of plutonium, so the real states at the Fermi level may be quite different.", "r²SCAN can give a metal moments that are too large, or that the real one lacks, and can choose the wrong order."], "caution": "The crystal's structure or ground state is in some doubt; see the notes after the results.", "structure": {"cell": {"a": 5.993, "b": 3.463, "c": 6.239, "beta": 108.48}, "sites": [["Sr", "1a", 0, 0, 0], ["Sr", "1e", 0.5, 0.5, 0], ["Pu", "1f", 0, 0.5, 0.5], ["Hf", "1g", 0.5, 0, 0.5], ["N", "2m", 0.2459, 0, 0.6997], ["N", "2n", 0.2753, 0.5, 0.3]], "relaxed_in": "r²SCAN", "starting_structure": "a calculated one from the Alexandria database"}, "values": {"filled_shells": {"Pu 6d": {"electrons_per_atom": 1.7, "centre_eV": -3.33, "lower_mark_eV": -4.6, "upper_mark_eV": -2.0}, "Pu 5f": {"electrons_per_atom": 5.0, "centre_eV": -1.35, "lower_mark_eV": -2.9, "upper_mark_eV": -0.5}, "Hf 5d": {"electrons_per_atom": 2.0, "centre_eV": -3.22, "lower_mark_eV": -4.3, "upper_mark_eV": -1.8}, "N 2p": {"electrons_per_atom": 4.3, "centre_eV": -2.78, "lower_mark_eV": -4.2, "upper_mark_eV": -1.5}}, "states_at_the_fermi_level_per_eV_per_atom": 0.01, "mean_states_per_eV_per_atom_in_ranges_from_the_fermi_level": {"−1.5 to 0 eV": 0.4, "−0.3 to 0 eV": 0.043, "0 to 0.3 eV": 0.021, "0 to 1.5 eV": 0.35}, "shares_at_the_fermi_level_percent": {"Pu 5f": 33, "N 2p": 25, "Sr 4d": 23, "Pu 6d": 8, "Hf 5d": 8, "the rest": 3}, "states_at_the_fermi_level_per_eV_per_atom_of_its_element": {"Sr 4d": 0.009, "Pu 6d": 0.006, "Pu 5f": 0.025, "Hf 5d": 0.006, "N 2p": 0.005}}, "ground_state": {"method": "r²SCAN", "program": "our DFT code", "energy_above_hull_meV_per_atom": 35, "magnetic_order": "ferromagnetic", "kind_of_order_is_decided_in_this_method": false}, "notes_on_the_results": {"notes": ["Within 1.5 eV of the Fermi level the density of states, per eV and atom and averaged over about 0.1 eV, is highest (0.70) at −0.80 eV. It stays above half of that from −1.08 to −0.38 eV. Within 1.5 eV of the Fermi level it is lowest (0.008) at +0.05 eV.", "The remaining notes are on the crystal's structure and ground state.", "The magnetic order is undecided, since the lowest states are too close to rank with confidence.", "The gap depends on the order: in r²SCAN and on the same k-points, another state, with opposed spins and no net moment, has a gap of 0.21 eV.", "The ground state's bands, in r²SCAN, touch or overlap only slightly, and that functional can close a real gap."]}, "run_times": {"this_property": ["Our DFT code, r²SCAN single point with density of states, 2 runs (8 atoms, 360 k-points, 2,508-point k-mesh for the density of states, spin-polarised): 43 to 58 s each on 16 vCPUs (AMD EPYC).", "Of these, the runs added for the analysis of the shells (methods run: r²SCAN) used 15 vCPU-minutes.", "Of these, the runs added for the analysis of the Fermi level (methods run: r²SCAN) used 11 vCPU-minutes.", "A calculation may also rest on runs that weren't added for it."]}}